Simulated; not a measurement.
{"formula": "BaInTeO6", "space_group": "P312", "property": "relaxed structure and formation energy", "method": {"name": "r²SCAN", "program": "dft", "known_error": "On oxides and halides in our tests, it missed measured formation enthalpies by 0.07 eV per atom and volumes by 1% on average. Its competing phases and elements may have used any of our builds. Put on one zero, their energies agreed within 0.13 meV per atom in nine of ten, but about one magnetic run in fifty ended in another state."}, "notes": ["A learned potential took the relaxation's first steps, and DFT finished it. No distortion of lower symmetry was looked for, except any that an order of spins or orbitals brings, so the crystal may be unstable against one.", "The values with spin–orbit coupling rest on a further run, with no atom moved and the spins started along c. All the others leave it out.", "The hull is built from a list of measured and predicted phases of these elements, in the same method. Most of those were relaxed by a learned potential and then loosely by DFT, which in a few left the potential's cell as it was.", "The states at the Fermi level are averaged over about 0.1 eV.", "The formation energy is relative to bcc Ba, tetragonal In, trigonal Te and O₂ molecules.", "Our list of phases has no other structure of this formula, so none was compared.", "Without a U, r²SCAN can turn an insulating oxide or halide with moments into a metal.", "r²SCAN can give a metal moments that are too large, or that the real one lacks, and can choose the wrong order."], "caution": "Some of these results are doubtful; see the notes after them.", "values": {"formation_energy_eV_per_atom": -1.698, "energy_above_hull_meV_per_atom": 121, "cohesive_energy_eV_per_atom": 4.34, "band_gap_eV": 0.0, "states_at_fermi_level_per_eV_per_atom": 0.68, "unenhanced_sommerfeld_coefficient_mJ_per_K2_per_mol_of_atoms": 1.6, "density_g_per_cm3": 5.38, "volume_Å3_per_atom": 16.31, "magnetic_order": "ferromagnetic", "kind_of_order_is_decided_in_this_method": false, "net_moment_μB_per_formula_unit": 1.0, "formation_energy_with_spin_orbit_eV_per_atom": -1.689, "band_gap_with_spin_orbit_eV": 0.0, "states_at_fermi_level_with_spin_orbit_per_eV_per_atom": 0.68, "dimensions_of_bonding": 3, "is_polar": false, "nearest_neighbours_Å": {"Te–O": 1.93, "In–O": 2.15, "Ba–O": 2.71}, "neighbours": {"Ba": "6 O at 2.71 Å [BaO₆ octahedron, angles 84 to 100°]", "In": "6 O at 2.15 Å [InO₆ octahedron, angles 73 to 97°]", "Te": "6 O at 1.93 Å [TeO₆ octahedron, angles 84 to 97°]", "O": "1 Te at 1.93 Å, 1 In at 2.15 Å (Te–O–In 101°) and 1 Ba at 2.71 Å"}, "lowest_mixture_of_other_formulas": [{"formula": "Ba3Te2O9", "space_group": "P6_3/mmc", "share_of_atoms": 0.518, "formation_energy_eV_per_atom": -2.157, "structure_is_from": "the Materials Project"}, {"formula": "In2TeO6", "space_group": "P321", "share_of_atoms": 0.333, "formation_energy_eV_per_atom": -1.581, "structure_is_from": "the Materials Project"}, {"formula": "In2O3", "space_group": "Ia-3", "share_of_atoms": 0.093, "formation_energy_eV_per_atom": -1.851, "structure_is_from": "the Materials Project"}, {"formula": "O2", "space_group": "C2/m", "share_of_atoms": 0.056, "formation_energy_eV_per_atom": -0.028, "structure_is_from": "the Materials Project"}], "energy_above_that_mixture_meV_per_atom": 121}, "structure": {"cell": {"a": 5.476, "c": 5.652}, "sites": [["Ba", "1a", 0, 0, 0], ["In", "1d", "1/3", "2/3", 0.5], ["Te", "1f", "2/3", "1/3", 0.5], ["O", "6l", 0.3977, 0.0303, 0.6971]], "relaxed_in": "r²SCAN", "before_relaxation": {"source": "a calculated one from the Alexandria database", "space_group": "P312", "cell": {"a": 5.548, "c": 5.731}, "sites": [["Ba", "1a", 0, 0, 0], ["In", "1d", "1/3", "2/3", 0.5], ["Te", "1f", "2/3", "1/3", 0.5], ["O", "6l", 0.397, 0.0309, 0.6975]]}}, "notes_on_the_results": {"notes": ["Through its 6 O, Ba shares corners with 6 In and 6 Te. Through its 6 O, In shares edges with 3 Te, and corners with 6 Ba. Through its 6 O, Te shares edges with 3 In, and corners with 6 Ba.", "The magnetic order is undecided, since a rougher run with opposed spins, which are slight within the atomic spheres, ended near or below parallel spins and wasn't followed up."]}, "run_times": {"relaxation_and_ground_state": ["The learned potential PET-MAD, first guess at the structure, which DFT may not use (9 atoms): 15 s on 4 vCPUs (AMD EPYC).", "r²SCAN single point, 9 runs: from 7 s (9 atoms, 6×6×6 k-mesh, light settings) to 45 s (9 atoms, 6×6×6 k-mesh, spin-polarised, light settings) on 4 vCPUs, summing to 3.9 min.", "r²SCAN single point, 9 runs (spin-polarised): from 9 s (9 atoms, 768 k-points) to 37 s (18 atoms, 384 k-points) on 16 vCPUs (AMD EPYC), summing to 2.5 min.", "r²SCAN relaxation, 2 runs (spin-polarised): 12 s (9 atoms, 7×7×7 k-mesh, 6 steps) and 42 s (18 atoms, 128 k-points, 8 steps) on 16 vCPUs.", "r²SCAN single point with band energies, 2 runs (9 atoms, 768 k-points, spin-polarised): 13 s (bands at 24 k-points) and 26 s (bands at 193 k-points) on 16 vCPUs (AMD EPYC).", "r²SCAN single point with density of states (9 atoms, 135 k-points, 1,080-point k-mesh for the density of states, spin-polarised): 15 s on 16 vCPUs (AMD EPYC).", "r²SCAN+SOC single point with density of states (9 atoms, 135 k-points, 1,080-point k-mesh for the density of states): 36 s on 16 vCPUs (AMD EPYC).", "Together these used 94 vCPU-minutes."]}}